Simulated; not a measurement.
{"formula": "Cs2KEuF6", "space_group": "Fm-3m", "property": "Bader charges", "method": {"name": "r²SCAN, with Bader's analysis of the density", "program": "our DFT code", "known_error": "In our tests on over 100 crystals, our DFT code's and VASP's mean charges of an element differed by 0.01 e in the median, and by about 0.3 e at most, in perchlorates, where our DFT code's match a calculation with all the electrons."}, "notes": ["A Bader charge is not an oxidation state: in a salt it's usually smaller, and in an alloy it also counts how the atoms share the space.", "Our own script averages the atoms' charges, and gives any maximum of the density on a bond between two like atoms of a non-metal or metalloid to those atoms.", "The remaining notes are on the crystal's structure and ground state.", "r²SCAN puts Eu's filled 4f levels too high, which narrows the gap of a compound of divalent Eu or closes it, and its volume can be 5% too small. It also binds trivalent Eu too weakly, by about 0.6 eV for each Eu atom beyond its usual error, in our test against measurement.", "Beside the open 4f shell of trivalent Ce, Eu or Yb, the gap in r²SCAN usually opens at the 4f levels, and was 4 to 8 times too narrow in our tests on five oxides.", "r²SCAN can choose the wrong magnetic order, or give one to a crystal that really has none."], "caution": "The crystal's structure or ground state is in some doubt; see the notes after the results.", "values": {"mean_charges_e": {"Cs": 0.92, "K": 0.89, "Eu": 2.24, "F": -0.83}, "mean_basin_volumes_Å3": {"Cs": 37.6, "K": 18.1, "Eu": 14.8, "F": 18.0}}, "structure": {"cell": {"a": 9.531}, "sites": [["Cs", "8c", 0.25, 0.25, 0.25], ["K", "4a", 0, 0, 0], ["Eu", "4b", 0.5, 0.5, 0.5], ["F", "24e", 0.2672, 0, 0]], "relaxed_in": "r²SCAN", "starting_structure": "a calculated one from the Alexandria database"}, "ground_state": {"method": "r²SCAN", "program": "our DFT code", "energy_above_hull_meV_per_atom": 0, "magnetic_order": "ferromagnetic", "kind_of_order_is_decided_in_this_method": false}, "notes_on_the_results": {"notes": ["The remaining notes are on the crystal's structure and ground state.", "Its Eu has a moment of about 6 μB, which marks it as trivalent, or nearly so. The real trivalent ion has no moment in its ground state, since its orbital moment, which is left out here, cancels its spin. r²SCAN also puts its one empty majority-spin 4f level at or just above the Fermi level, which closes any real gap or makes it far too narrow.", "The magnetic order is undecided, since the lowest states are too close to rank with confidence.", "A distortion to a lower symmetry strains the crystal by up to 0.3% and shifts atoms by up to 0.05 Å, which is averaged out in the structure that is given."]}, "run_times": {"this_property": ["Our DFT code, r²SCAN single point with Bader charges (10 atoms, 6×6×6 k-mesh, spin-polarised): 69 s on 4 vCPUs (Intel Xeon)."]}}